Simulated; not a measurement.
{"formula": "TaPd3Au4", "space_group": "C2/m", "property": "optical response and colour of a metal", "method": {"name": "r²SCAN", "program": "dft", "known_error": "In our tests on 21 metals, its reflectance near 633 nm missed the measured one by 4 percentage points in the median, but by 19 to 28 in copper, TiN and AuAl₂, and in an earlier test by 38 in VN."}, "notes": ["The spectrum is that of independent particles, without local fields or spin–orbit coupling. The free electrons' damping isn't calculated, but taken as 0.1 eV. The transitions between bands are smeared by 0.1 eV, and their lifetimes, which would smooth peaks and dips, are left out.", "A reflectance is a flat surface's at normal incidence, and the colour is that of its mirror reflection in daylight. They and ε are means over polarisations. The film is free-standing and has that mean ε, and the sunlight is AM1.5G. The sphere is far smaller than the wavelength, and a value for a range is a mean over photon energy.", "r²SCAN puts the filled d bands of Au too high, so any transitions from them begin too low, in a true metal by some tenths of an eV.", "The lowest plasmon is taken as the first energy at which ε₁ rises through zero with an ε₂ under 2, or under 5 if that zero is sharp."], "values": {"unscreened_plasma_energy_of_free_electrons_eV": 3.79, "least_unscreened_plasma_energy_over_polarisations_eV": 3.17, "polarisation_of_plasmon_and_onset": "in the direction in which the crystal conducts best", "lowest_plasmon_eV": null, "interband_onset_eV": null, "reflectance_percent": {"450 nm": 62, "550 nm": 63, "633 nm": 59, "650 nm": 59}, "permittivity_at_633_nm": {"ε1": 4.0, "ε2": 27}, "interband_ε2": {"0.5 eV": 75, "0.75 eV": 49, "1 eV": 34, "1.25 eV": 31, "1.5 eV": 31, "2 eV": 27, "3 eV": 16, "5 eV": 6.8}, "colour_CIELAB": {"L*": 83, "a*": -3, "b*": 0, "C*": 3}, "sunlight_absorbed_by_an_opaque_piece_percent": 39, "daylight_through_a_10_nm_film_percent": 14, "width_of_hyperbolic_range_eV": 0.0, "absorption_of_a_small_sphere_in_water_um2_per_um3": {"400 to 700 nm": 11, "700 to 1350 nm": 4.0}, "mean_interband_ε2_from_800_to_2500_nm": 41}, "structure": {"cell": {"a": 5.63, "b": 11.383, "c": 4.913, "beta": 123.94}, "sites": [["Ta", "2a", 0, 0, 0], ["Pd", "2b", 0, 0.5, 0], ["Pd", "4h", 0, 0.119, 0.5], ["Au", "4g", 0, 0.2461, 0], ["Au", "4h", 0, 0.3769, 0.5]], "relaxed_in": "r²SCAN", "starting_structure": "a calculated one from the Alexandria database"}, "ground_state": {"method": "r²SCAN", "program": "dft", "energy_above_hull_meV_per_atom": 76, "magnetic_order": "none"}, "notes_on_the_results": {"notes": ["The free electrons' plasma energy is 3.79 eV (4.2 nearly perpendicular to the bc plane, 3.9 at 10° from c and 3.2 along b). The plasmon is given for light polarised in the direction in which the crystal conducts best. That polarisation's ε₁ first rises through zero at 0.92 eV, but with an ε₂ of 42 that is too damped to count as a plasmon. That polarisation has no plasmon up to 24 eV.", "For light polarised in the direction in which the crystal conducts best, the ε₂ of the transitions between bands is already over 1 at 0.3 eV, the lowest energy that is looked at, so no onset is given.", "At 633 nm, by axis, ε is −8.0 + 31i along b, −0.02 + 25i at 6° from a and 20 + 26i nearly perpendicular to the ab plane. Depending on the polarisation, the reflectance runs from 54 to 65%, a contrast of 12 points by the unrounded values.", "The absorption of a small sphere of it in water has no strong, clear peak between 0.5 and 5 eV, but rises to 78 μm² per μm³ by 5 eV. The sphere's plasmon needs ε₁ near −3.5 and a small ε₂.", "From 1.18 eV to 2.47 eV, ε₁ is negative for one polarisation and positive for another, and that is the widest of several such stretches. But to count as hyperbolic it has to be larger in size than ε₂ in both, and no such range is 0.05 eV wide. Within that stretch it comes nearest at 2.24 eV, where ε is −8.4 + 25i along b and 14 + 41i at 12° from c."]}, "run_times": {"this_property": ["r²SCAN single point with independent-particle optics (8 atoms, 504 k-points, 133 bands, k·p interpolation between the k-points): 3.3 min on 4 vCPUs (AMD EPYC)."]}}